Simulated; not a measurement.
{"formula": "C10H16CdN6NiO2", "space_group": "C2/c", "property": "electric field gradients and quadrupole couplings", "method": {"name": "r²SCAN+rVV10", "program": "our DFT code", "known_error": "In our tests on 74 crystals, 83 quadrupole couplings of various elements lay typically 10% from the measured ones, and within 25% four times in five, though small ones can be far off."}, "notes": ["The gradients are for atoms at rest. Vzz is the tensor's principal value of largest size. A coupling is the size of eQVzz/h, for the isotope's tabulated quadrupole moment Q (Stone, IAEA, INDC(NDS)-0833, 2021). A site's number counts its element's sites in the structure's order.", "The gradient at Ni is less sure than the known error says. In our repeats of gradients over 0.3 × 10²¹ V/m² that passed our other checks, our DFT code's and VASP's sizes differed by over a quarter at 17 of 48 sites of Ni and 12 of 44 of Ir, against 4% of all others.", "Our tests had no ²H, and no ¹⁴N in a molecule. Where water or a CH₃, NH₃ or NH₄ group turns, a measured coupling is an average, and can be far smaller.", "The remaining notes are on the crystal's structure and ground state.", "The gap in r²SCAN+rVV10 is typically 20 to 30% too narrow, by our tests."], "caution": "Some of these results are doubtful; see the notes after them.", "values": {"sites": {"Cd": {"Vzz_1e21_V_per_m2": -4.48, "asymmetry": 0.24}, "Ni": {"Vzz_1e21_V_per_m2": -3.98, "asymmetry": 0.02, "isotope": "61Ni", "quadrupole_coupling_size_MHz": 15.6, "highest_NQR_line_MHz": 7.79}, "C1": {"Vzz_1e21_V_per_m2": 3.47, "asymmetry": 0.15}, "C2": {"Vzz_1e21_V_per_m2": 4.1, "asymmetry": 0.17}, "C3": {"Vzz_1e21_V_per_m2": -5.6, "asymmetry": 0.08}, "C4": {"Vzz_1e21_V_per_m2": -5.62, "asymmetry": 0.09}, "C5": {"Vzz_1e21_V_per_m2": 2.68, "asymmetry": 0.26}, "O": {"Vzz_1e21_V_per_m2": -19.1, "asymmetry": 0.86, "isotope": "17O", "quadrupole_coupling_size_MHz": 11.8, "highest_NQR_line_MHz": 3.21}, "N1": {"Vzz_1e21_V_per_m2": -6.27, "asymmetry": 0.26, "Vzz_axis": "towards a neighbouring C", "isotope": "14N", "quadrupole_coupling_size_MHz": 3.1, "highest_NQR_line_MHz": 2.53}, "N2": {"Vzz_1e21_V_per_m2": -6.36, "asymmetry": 0.27, "Vzz_axis": "towards a neighbouring C", "isotope": "14N", "quadrupole_coupling_size_MHz": 3.14, "highest_NQR_line_MHz": 2.57}, "N3": {"Vzz_1e21_V_per_m2": -7.12, "asymmetry": 0.26, "Vzz_axis": "at 65° to the line to its nearest atom, an H", "isotope": "14N", "quadrupole_coupling_size_MHz": 3.52, "highest_NQR_line_MHz": 2.87}, "H1": {"Vzz_1e21_V_per_m2": 2.52, "asymmetry": 0.07, "isotope": "2H", "quadrupole_coupling_size_MHz": 0.174, "highest_NQR_line_MHz": 0.134}, "H2": {"Vzz_1e21_V_per_m2": 2.57, "asymmetry": 0.07, "isotope": "2H", "quadrupole_coupling_size_MHz": 0.177, "highest_NQR_line_MHz": 0.136}, "H3": {"Vzz_1e21_V_per_m2": 2.61, "asymmetry": 0.07, "isotope": "2H", "quadrupole_coupling_size_MHz": 0.181, "highest_NQR_line_MHz": 0.138}, "H4": {"Vzz_1e21_V_per_m2": 3.56, "asymmetry": 0.1, "isotope": "2H", "quadrupole_coupling_size_MHz": 0.246, "highest_NQR_line_MHz": 0.191}, "H5": {"Vzz_1e21_V_per_m2": 3.5, "asymmetry": 0.1, "isotope": "2H", "quadrupole_coupling_size_MHz": 0.242, "highest_NQR_line_MHz": 0.187}, "H6": {"Vzz_1e21_V_per_m2": 2.59, "asymmetry": 0.07, "isotope": "2H", "quadrupole_coupling_size_MHz": 0.179, "highest_NQR_line_MHz": 0.137}, "H7": {"Vzz_1e21_V_per_m2": 2.64, "asymmetry": 0.06, "isotope": "2H", "quadrupole_coupling_size_MHz": 0.182, "highest_NQR_line_MHz": 0.139}, "H8": {"Vzz_1e21_V_per_m2": 2.73, "asymmetry": 0.05, "isotope": "2H", "quadrupole_coupling_size_MHz": 0.188, "highest_NQR_line_MHz": 0.144}}}, "structure": {"cell": {"a": 10.858, "b": 10.297, "c": 13.978, "beta": 109.09}, "sites": [["Cd", "4e", 0, 0.1149, 0.25], ["Ni", "4c", 0.25, 0.25, 0], ["C", "8f", 0.0171, 0.4704, 0.5522], ["C", "8f", 0.1373, 0.299, 0.6511], ["C", "8f", 0.1611, 0.1805, 0.0788], ["C", "8f", 0.1791, 0.1282, 0.9024], ["C", "8f", 0.233, 0.1944, 0.6482], ["O", "8f", 0.0969, 0.3619, 0.5549], ["N", "8f", 0.1073, 0.1363, 0.1305], ["N", "8f", 0.1343, 0.0519, 0.8394], ["N", "8f", 0.1528, 0.2464, 0.3698], ["H", "8f", 0.073, 0.4409, 0.9332], ["H", "8f", 0.0688, 0.458, 0.1099], ["H", "8f", 0.0532, 0.256, 0.6663], ["H", "8f", 0.1054, 0.3122, 0.3993], ["H", "8f", 0.186, 0.1789, 0.4256], ["H", "8f", 0.1833, 0.3705, 0.7103], ["H", "8f", 0.1843, 0.1238, 0.5891], ["H", "8f", 0.2365, 0.357, 0.2796]], "relaxed_in": "r²SCAN+rVV10", "starting_structure": "a measured one from the Crystallography Open Database"}, "ground_state": {"method": "r²SCAN+rVV10", "program": "our DFT code", "energy_above_hull_meV_per_atom": 220, "magnetic_order": "none"}, "notes_on_the_results": {"notes": ["By Löwdin's projections, N1's p orbital along the axis of Vzz holds 1.50 electrons, and the two across it 1.20 each on average; N2's p orbital along the axis of Vzz holds 1.50 electrons, and the two across it 1.20 each on average; N3's p orbital along the axis of Vzz holds 1.72 electrons, and the two across it 1.27 each on average. These counts move charge from anions to cations, so they compare only between sites with like neighbours, and to about 0.03 electron. In our tests such counts followed large changes of a gradient, but not always those of about 10%.", "Where the asymmetry is near 1, Vzz's sign and axis say little."]}, "run_times": {"this_property": ["Our DFT code, r²SCAN+rVV10 single point with electric field gradients (72 atoms, 60 k-points): 35 s on 16 vCPUs (AMD EPYC).", "Our DFT code, r²SCAN+rVV10 single point (72 atoms, 60 k-points): 51 s on 16 vCPUs (AMD EPYC).", "Together these used 23 vCPU-minutes."]}}